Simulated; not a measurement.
{"formula": "Li4Ta3NbO12", "space_group": "R3", "property": "spin–orbit splittings at the band edges", "method": {"name": "r²SCAN with spin–orbit coupling", "program": "dft", "known_error": "In our tests on 11 semiconductors with no atom heavier than tellurium, r²SCAN's split-off energies were typically 5% under the measured ones (in Carrier and Wei, arXiv:cond-mat/0403409), while its gaps are usually too narrow, and its spin splittings have had only one test against measurement (Sakano et al., arXiv:1205.3005)."}, "notes": ["The bands, and so the gap, were made self-consistent with spin–orbit coupling, with no atom moved.", "Coordinates of k are in the reciprocal axes of the conventional cell.", "The remaining notes are on the crystal's structure and ground state.", "In a wide-gap oxide of Ti, V, Nb, Ta, Mo or W, the gap in r²SCAN is typically 0 to 15% below the measured edge of absorption, by our tests."], "structure": {"cell": {"a": 5.136, "c": 27.638}, "sites": [["Li", "3a", 0, 0, 0], ["Li", "3a", 0, 0, 0.2489], ["Li", "3a", 0, 0, 0.4987], ["Li", "3a", 0, 0, 0.7482], ["Ta", "3a", 0, 0, 0.1405], ["Ta", "3a", 0, 0, 0.3905], ["Ta", "3a", 0, 0, 0.8904], ["Nb", "3a", 0, 0, 0.6402], ["O", "9b", 0.0459, 0.7025, 0.3567], ["O", "9b", 0.0469, 0.3439, 0.1067], ["O", "9b", 0.0469, 0.3436, 0.6066], ["O", "9b", 0.0471, 0.703, 0.8567]], "relaxed_in": "r²SCAN", "starting_structure": "an ordered model of a disordered alloy, made by putting other elements into a structure from the Materials Project or the Crystallography Open Database and relaxing it with the learned potential PET-OMat"}, "values": {"r²SCAN_gap_without_the_coupling_eV": 4.15, "r²SCAN_gap_with_the_coupling_eV": 4.06, "valence_top_at": "near k = (0, 0, 1)", "conduction_bottom_at": "near k = (0.11, −0.03, 0.26)", "valence_spin_splitting_meV": 24, "valence_spin_splitting_coefficient_α_eV_Å": 0.24, "conduction_spin_splitting_meV": 64, "conduction_spin_splitting_coefficient_α_eV_Å": 0.24}, "measured": ["Measured on LiNb0.25Ta0.75O3 (alloy, R3c): band gap 4.18 eV (diffuse reflectance)."], "ground_state": {"method": "r²SCAN", "program": "dft", "energy_above_hull_meV_per_atom": 1, "magnetic_order": "none"}, "notes_on_the_results": {"notes": ["Without the coupling, neither edge is a threefold level that lies clear of the other bands, so no split-off energy is given.", "Spins at the valence edge: the band's two branches lie 24 meV apart. The edge lies 0.114 Å⁻¹ from the zone-boundary point k = (0, 0, 1.5), where time reversal makes them meet, and 16 meV higher than the band there. Near that point they part by 2αk, with a linear coefficient α of 0.24 eV Å along [0 0 1] and next to nothing across it. The spins keep mostly to one axis, along [0 0 1]. Their component along it makes up 100% of their squared length, with each direction of k weighted by its splitting squared. By the same measure, Rashba's pattern makes up 0%.", "Spins at the conduction edge: the band's two branches lie 64 meV apart. The edge lies 0.154 Å⁻¹ from Γ, where time reversal makes them meet, and 13 meV lower than the band there. Near Γ they part by 2αk, with a linear coefficient α of 0.24 eV Å along [0 0 1] and next to nothing across it. The spins keep mostly to one axis, along [0 0 1]. Their component along it makes up 100% of their squared length, with each direction of k weighted by its splitting squared. By the same measure, Rashba's pattern makes up 0%."]}, "run_times": {"this_property": ["r²SCAN+SOC single point with band energies (20 atoms, 49 k-points, with a search for the band edges over many further k-points): 23 s on 16 vCPUs (AMD EPYC)."]}}